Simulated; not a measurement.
{"formula": "ZnNi2WO6", "space_group": "R3", "property": "electric field gradients and quadrupole couplings", "method": {"name": "r²SCAN+U (U = 2.4 eV on Ni and 3 eV on W)", "program": "our DFT code", "known_error": "In our tests on 74 crystals, none a known magnet or with a U, 83 quadrupole couplings lay typically 10% from the measured ones, but small ones can be far off, and in four salts with nearly degenerate d orbitals Fe's Mössbauer splittings were mostly 1.6 to 3 times too large."}, "notes": ["The gradients are for atoms at rest. Vzz is the tensor's principal value of largest size. A coupling is the size of eQVzz/h, for the isotope's tabulated quadrupole moment Q (Stone, IAEA, INDC(NDS)-0833, 2021). A site's number counts its element's sites in the structure's order.", "Spin–orbit coupling is left out, which can move the gradients at and beside W. In our tests it moved some heavy elements' by next to nothing, and Bi's in Bi₂Se₃ by over half.", "We haven't compared a gradient at W with measurement, so the known error doesn't cover it.", "The gradients are those of the magnetic state, whose order, uneven filling of the orbitals or slight distortion can give a site a gradient or an asymmetry that the structure's symmetry forbids. Where it makes a site's atoms differ, the largest is given. An NQR line leaves out the hyperfine field of that order, which would split it.", "The remaining notes are on the crystal's structure and ground state.", "In our tests on oxides of divalent Mn or Ni, the gap in r²SCAN with a U was mostly too narrow, by up to 1.8 eV.", "r²SCAN+U can choose the wrong magnetic order, or give one to a crystal that really has none."], "caution": "Some of these results are doubtful; see the notes after them.", "structure": {"cell": {"a": 5.122, "c": 13.944}, "sites": [["Zn", "3a", 0, 0, 0], ["Ni", "3a", 0, 0, 0.2232], ["Ni", "3a", 0, 0, 0.724], ["W", "3a", 0, 0, 0.522], ["O", "9b", 0.0216, 0.6843, 0.1286], ["O", "9b", 0.0441, 0.3734, 0.2879]], "relaxed_in": "r²SCAN+U (U = 2.4 eV on Ni and 3 eV on W)", "starting_structure": "a calculated one, made by putting other elements into a structure from the Materials Project or the Crystallography Open Database and relaxing it with the learned potential PET-OMat"}, "values": {"sites": {"Zn": {"Vzz_1e21_V_per_m2": 8.76, "asymmetry": 0.0, "Vzz_axis": "along c", "isotope": "67Zn", "quadrupole_coupling_size_MHz": 25.9, "highest_NQR_line_MHz": 7.76}, "Ni1": {"Vzz_1e21_V_per_m2": -0.45, "asymmetry": 0.0, "isotope": "61Ni", "quadrupole_coupling_size_MHz": 1.75, "highest_NQR_line_MHz": 0.877}, "Ni2": {"Vzz_1e21_V_per_m2": 0.23, "asymmetry": 0.0, "isotope": "61Ni", "quadrupole_coupling_size_MHz": 0.882, "highest_NQR_line_MHz": 0.441}, "W": {"Vzz_1e21_V_per_m2": 13.2, "asymmetry": 0.0}, "O1": {"Vzz_1e21_V_per_m2": 2.57, "asymmetry": 0.96, "isotope": "17O", "quadrupole_coupling_size_MHz": 1.59, "highest_NQR_line_MHz": 0.423}, "O2": {"Vzz_1e21_V_per_m2": -4.42, "asymmetry": 0.42, "isotope": "17O", "quadrupole_coupling_size_MHz": 2.74, "highest_NQR_line_MHz": 0.796}}}, "ground_state": {"method": "r²SCAN+U", "program": "our DFT code", "energy_above_hull_meV_per_atom": 50, "magnetic_order": "antiferromagnetic"}, "notes_on_the_results": {"notes": ["The gradient at Ni1 and Ni2 is less sure than the known error says. In our repeats of gradients over 0.3 × 10²¹ V/m² that passed our other checks, our DFT code's and VASP's sizes differed by over a quarter at 17 of 48 sites of Ni and 12 of 44 of Ir, against 4% of all others.", "Where the asymmetry is near 1, Vzz's sign and axis say little."]}, "run_times": {"this_property": ["Our DFT code, r²SCAN+U single point with electric field gradients (20 atoms, 256 k-points, spin-polarised): 32 s on 16 vCPUs (AMD EPYC)."]}}